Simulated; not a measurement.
{"formula": "TiPdCu", "space_group": "Pnma", "property": "relaxed structure and formation energy", "method": {"name": "r²SCAN", "program": "dft", "known_error": "On alloys and other crystals with few anions or none in our tests, it missed measured formation enthalpies by 0.05 eV per atom and volumes by 1.5% on average. Its competing phases and elements may have used any of our builds. Put on one zero, their energies agreed within 0.13 meV per atom in nine of ten, but about one magnetic run in fifty ended in another state."}, "notes": ["A learned potential took the relaxation's first steps, and DFT finished it. No distortion of lower symmetry was looked for, except any that an order of spins or orbitals brings, so the crystal may be unstable against one.", "The hull is built from a list of measured and predicted phases of these elements, in the same method. Most of those were relaxed by a learned potential and then loosely by DFT, which in a few left the potential's cell as it was.", "In our tests the cohesive energies of 22 transition metals missed by 0.4 eV per atom on average, and a compound carries its elements' errors in proportion.", "The states at the Fermi level are averaged over about 0.1 eV.", "The formation energy is relative to ω-Ti (lower in r²SCAN than its usual form), fcc Pd (ferromagnetic in r²SCAN, unlike the real metal; the moments lower that metal by about 10 meV per Pd atom) and fcc Cu."], "caution": "Some of these results are doubtful; see the notes after them.", "structure": {"cell": {"a": 6.447, "b": 3.249, "c": 8.135}, "sites": [["Ti", "4c", 0.1235, 0.25, 0.2419], ["Pd", "4c", 0.1455, 0.25, 0.9113], ["Cu", "4c", 0.1073, 0.25, 0.5813]], "relaxed_in": "r²SCAN", "before_relaxation": {"source": "a guess, made by putting other elements into another crystal's structure, and relaxing or resizing it with learned potentials", "space_group": "Pnma", "cell": {"a": 6.438, "b": 3.25, "c": 8.167}, "sites": [["Ti", "4c", 0.1245, 0.25, 0.2397], ["Pd", "4c", 0.1476, 0.25, 0.9115], ["Cu", "4c", 0.1049, 0.25, 0.5823]]}}, "values": {"formation_energy_eV_per_atom": -0.456, "energy_above_hull_meV_per_atom": 0, "cohesive_energy_eV_per_atom": 4.68, "band_gap_eV": 0.0, "states_at_fermi_level_per_eV_per_atom": 0.44, "unenhanced_sommerfeld_coefficient_mJ_per_K2_per_mol_of_atoms": 1.03, "density_g_per_cm3": 8.49, "volume_Å3_per_atom": 14.2, "magnetic_order": "none", "dimensions_of_bonding": 3, "is_polar": false, "nearest_neighbours_Å": {"Cu–Cu": 2.51, "Ti–Pd": 2.6}, "neighbours": {"Ti": "5 Pd (2 at 2.60, 2 at 2.68 and 1 at 2.69 Å), 5 Cu (2 at 2.63, 2 at 2.71 and 1 at 2.76 Å) and 4 Ti (2 at 3.23 and 2 at 3.25 Å)", "Pd": "5 Ti (2 at 2.60, 2 at 2.68 and 1 at 2.69 Å), 4 Cu (2 at 2.66, 1 at 2.70 and 1 at 2.98 Å) and 2 Pd at 2.87 Å", "Cu": "2 Cu at 2.51 Å, 5 Ti (2 at 2.63, 2 at 2.71 and 1 at 2.76 Å) and 4 Pd (2 at 2.66, 1 at 2.70 and 1 at 2.98 Å)"}, "lowest_mixture_of_other_formulas": [{"formula": "Ti2Pd3Cu", "space_group": "P4mm", "share_of_atoms": 0.667, "formation_energy_eV_per_atom": -0.566, "structure_is_by_analogy": true}, {"formula": "TiCu2", "space_group": "Cmcm", "share_of_atoms": 0.333, "formation_energy_eV_per_atom": -0.129, "structure_is_from": "the Materials Project"}], "energy_above_that_mixture_meV_per_atom": -36}, "notes_on_the_results": {"notes": ["Learned potentials relaxed some other structures of this formula and put them higher, and DFT didn't calculate them, so one may still be lower. The nearest is in space group I4mm, and is estimated to lie about 10 meV per atom higher.", "The relaxed crystal is itself among the listed phases, one built by analogy with a form of TiPdSi.", "No lower state came from starting with parallel or opposed spins."]}, "run_times": {"relaxation_and_ground_state": ["The learned potential PET-MAD, first guess at the structure, which DFT may not use (12 atoms): 11 s on 4 vCPUs (AMD EPYC).", "r²SCAN single point, 8 runs (12 atoms): from 13 s (60 k-points, spin-polarised) to 43 s (192 k-points, spin-polarised, light settings) on 4 vCPUs, summing to 3.7 min.", "r²SCAN single point, 3 runs (spin-polarised, light settings): from 11 s (12 atoms, 192 k-points) to 28 s (24 atoms, 96 k-points) on 16 vCPUs (AMD EPYC), summing to 66 s.", "r²SCAN relaxation, 2 runs (12 atoms): 11 s (240 k-points, 5 steps) and 25 s (520 k-points, 4 steps) on 16 vCPUs (AMD EPYC).", "r²SCAN single point with band energies (12 atoms, 270 k-points, bands at 232 k-points): 13 s on 16 vCPUs (AMD EPYC).", "Together these used 46 vCPU-minutes."]}}